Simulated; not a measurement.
{"formula": "Zr2TiAgN", "space_group": "P4/mmm", "property": "magnetic ground state among collinear orders", "method": {"name": "r²SCAN", "program": "dft", "known_error": "On metals with no moment on V to Ni or in an f shell in our tests, it told rightly whether a magnet has a net moment or is an antiferromagnet in 4 of 7, gave moments to 7 of 18 that have no magnetic order, and made weak magnets' moments several times too large. Its competing phases and elements may have used any of our builds. Put on one zero, their energies agreed within 0.13 meV per atom in nine of ten, but about one magnetic run in fifty ended in another state."}, "notes": ["The moments are spins alone, and a site's is that within a sphere whose radius is about 0.4 of its atom's shortest bond.", "r²SCAN can give a metal moments that are too large, or that the real one lacks, and can choose the wrong order."], "caution": "Some of these results are doubtful; see the notes after them.", "structure": {"cell": {"a": 4.5, "c": 4.102}, "sites": [["Zr", "2e", 0, 0.5, 0.5], ["Ti", "1a", 0, 0, 0], ["Ag", "1c", 0.5, 0.5, 0], ["N", "1b", 0, 0, 0.5]], "relaxed_in": "r²SCAN", "starting_structure": "a calculated one from the Alexandria database"}, "values": {"magnetic_order": "antiferromagnetic", "kind_of_order_is_decided_in_this_method": true, "net_moment_μB_per_formula_unit": 0.0, "site_moments_μB": {"Zr": [0.05, -0.05, 0.0], "Ti": [0.45, -0.45]}, "list_of_orders": [{"order": "the ground state's order (spins opposed in none of the Ti–Ti pairs at 4.10 Å and half at 4.50 Å)", "energy_meV_per_magnetic_atom": -15.0}, {"order": "spins opposed in none of the Ti–Ti pairs at 4.10 Å and all at 4.50 Å", "energy_meV_per_magnetic_atom": -8.9}, {"order": "parallel spins", "energy_meV_per_magnetic_atom": 0}, {"order": "spins opposed in all of the Ti–Ti pairs at 4.10 Å and all at 4.50 Å", "energy_meV_per_magnetic_atom": 4.3}]}, "ground_state": {"method": "r²SCAN", "program": "dft", "energy_above_hull_meV_per_atom": 52}, "notes_on_the_results": {"notes": ["By their coarse meshes of k-points, the list's energies can be several meV off.", "Spins are parallel out to 4.10 Å, and opposed in half of the Ti–Ti pairs at 4.50 Å and in half at 6.09 Å. The spins form alternating (100) layers, 4.5 Å apart. The pairs that N bridges at over 140° are Ti–N–Ti at 4.10 Å (180°), all parallel.", "This is the lowest state found from seven collinear starts. The list's distances and energies, per Ti, are from rougher runs with fewer k-points, on the structure relaxed from parallel spins. With the two compared states relaxed and with the full k-points, this state lies 16.7 meV per Ti below parallel spins. The list leaves out further states, from +26 up."]}}